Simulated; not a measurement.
{"formula": "Al2Si2O7", "space_group": "C2/c", "property": "point defect", "of": {"defect": "Ti on Al's site"}, "method": {"name": "HSE06 supercell at one k-point, with the atoms held where r²SCAN left them after a search in PBEsol, and corrected for its size", "program": "VASP 6.6.1, with our DFT code for the band gap and the permittivities, and pydefect 0.10.1 for the correction", "known_error": "Twelve levels of V to Ni in five semiconductors, none an oxide or halide, lay 0.2 eV too near the valence band on average and up to 0.75."}, "notes": ["Charges from +1 to −3 were calculated, in a supercell of 88 atoms whose images lie 9.5 Å apart. There, at one mean-value k-point, away from Γ, VASP relaxed 25 defect structures with PBEsol, and then, with r²SCAN, the best at each charge that the defect held. A relaxation stops, often at its first step in the second functional, once it is predicted to gain under 4 meV more in the first or 8 meV in the second, and that gain is counted. One that runs out of steps may have up to 50 meV left. The size correction (after Kumagai and Oba) uses a static permittivity of 5.7 to 7.1 by axis.", "VASP then ran HSE06 on four of the defect's structures and on the perfect cell, with the atoms held. Those are the states that were stable in r²SCAN or might become so, with any other spin that lay lowest in PBEsol but that neither of the two could hold, and the hybrid hasn't tested any other charge. The valence-band top is the perfect cell's highest level, moved by r²SCAN's step from its k-point to the true top, and the gap of 7.2 eV is HSE06's by our DFT code.", "Where Ti has a partly filled d or f shell, its levels are less sure, since its structures and spins come from semilocal functionals, and a hybrid too can misplace such a shell.", "Each charge's spin was chosen at a k-point that splits degenerate levels, and in PBEsol unless another came close there, so a higher one may be the true one. Only the nearest neighbours are listed, so longer bonds may be left out.", "The remaining notes are on the crystal's structure and ground state.", "The gap in r²SCAN is typically 20 to 30% too narrow, by our tests."], "caution": "Some of these results are doubtful; see the notes after them.", "structure": {"cell": {"a": 6.91, "b": 7.656, "c": 9.4, "beta": 111.5}, "sites": [["Al", "8f", 0.1753, 0.0743, 0.4782], ["Si", "8f", 0.2386, 0.2533, 0.7953], ["O", "4e", 0, 0.6817, 0.25], ["O", "8f", 0.1078, 0.0901, 0.1055], ["O", "8f", 0.2144, 0.4209, 0.106], ["O", "8f", 0.2192, 0.2685, 0.366]], "relaxed_in": "r²SCAN", "starting_structure": "a calculated one from the Materials Project"}, "values": {"host_band_gap_eV": 7.19, "stable_charges": [1, 0, -2], "transition_levels": [{"charges": "+1/0", "above_valence_band_eV": 3.24, "below_conduction_band_eV": 3.95}, {"charges": "0/-2", "above_valence_band_eV": 6.28, "below_conduction_band_eV": 0.9}]}, "ground_state": {"method": "r²SCAN", "program": "our DFT code", "energy_above_hull_meV_per_atom": 8, "magnetic_order": "none"}, "notes_on_the_results": {"notes": ["As the Fermi level rises through the gap, the defect's charge goes from +1 to 0, then −2. (+1/0) lies 3.24 eV above the valence-band top and 3.95 eV below the conduction-band bottom. (0/−2) lies 6.28 eV above the valence-band top and 0.90 eV below the conduction-band bottom. It takes more than one electron at once (negative U), and there the charge −1 lies 0.24 eV higher.", "Counting from the valence-band top, the study from r²SCAN's energies, in the same gap, has (+1/0) at 3.67 eV; (0/−2) at 6.21 eV.", "At a charge of +1, it has 5 O at 1.78 to 1.96 Å, where Al had 5 O at 1.74 to 1.91 Å. At a charge of 0, with one unpaired electron and 95% of the atoms' spin on one Ti, it has 5 O at 1.84 to 2.06 Å, where Al had 5 O at 1.74 to 1.91 Å. At a charge of −2, with one unpaired electron and 92% of the atoms' spin on one Ti, it has 3 O at 1.78 to 2.14 Å, where Al had 5 O at 1.74 to 1.91 Å (of which 2 O are now 2.18 to 2.36 Å away), and lies 0.7 Å off the site, and one O atom has moved 1.6 Å off its site.", "HSE06 often makes so wide a gap too narrow, by a few tenths of an eV or, in the widest, by over 2 eV, so levels may lie further from one edge or both than is given, and one just inside the true gap may be missed."]}, "run_times": {"this_property": ["Our DFT code, r²SCAN single point (22 atoms, 45 k-points): 8 s on 4 vCPUs (AMD EPYC).", "Our DFT code, HSE06 single point (22 atoms, 30 k-points): 32 s on 16 vCPUs (AMD EPYC).", "Our DFT code, r²SCAN single point with band energies (22 atoms, 108 k-points, bands at 4 k-points): 6 s on 16 vCPUs (AMD EPYC).", "Our DFT code, r²SCAN DFPT Γ-point phonons, permittivity and Born charges with their ground state (22 atoms, 45 k-points, further k-points of its own for the field's response): 4 s on one H100 GPU.", "pydefect, finite-size charge corrections, 32 runs: 2 to 3 s each on 4 vCPUs, summing to 75 s.", "Its runs, timed or not, include those on the perfect crystal, and the semilocal search for the defect's structures."]}}